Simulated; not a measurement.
{"material": "AlN with Ca on 16.7% of the cation sites and Zr on 16.7% of the cation sites, stress-free", "series": ["AlN with 8 X on cation sites and 8 Zr on cation sites, in a cell of 48 formula units, stress-free: the element X changes", "AlN with 8 Ca on cation sites and 8 X on cation sites, in a cell of 48 formula units, stress-free: the element X changes", "AlN with n Ca on cation sites and n Zr on cation sites, in a cell of 48 formula units, stress-free: the number n changes"], "method": "Plane-wave PAW DFT in our DFT code, with static nuclei, in a neutral periodic cell of 48 formula units, Al32Ca8Zr8N48. Structures were searched with the learned potential PET-MAD, which also proposed the steps, and relaxed on r²SCAN+rVV10's forces at the k-point (¼, ¼, ¼). Values in r²SCAN, PBEsol and LDA are each relaxed again in that functional, on its own lattice, and HSE06's are single points on the r²SCAN+rVV10 structures. Energies, gaps and charges are taken on four k-points that include Γ, after a search for lower electronic states, which also tries spin in the main method, and in the others if the gap is narrow. A gap is between the last filled and the first empty level there, a defect's included. The smooth cutoff is centred at 570 eV, or 510 eV in HSE06. The cell's size and c/a are free, and it keeps its hexagonal shape. The cations are in one fixed quasi-random arrangement. Coordinations are Hoppe's effective ones, with their weighted bond lengths. The dopants' and vacancies' sites aren't searched again in the reversed state, so it can differ in energy. Uniform reversal is a climbing elastic band on which the columns of atoms along c are held in step. The atoms are otherwise free. A barrier is its top over the starting state. That top wasn't tested for a second unstable direction, so a lower way may lie beside it. The polarisation is half the charge that a reversal moves along c, by Berry phases. Those phases, and the images' and the reversed state's energies, are at (¼, ¼, ¼). The steepest slope is the field along c at which the band's own path would run downhill throughout. Nothing is relaxed in a field, so it only estimates the intrinsic coercive field. Real films switch by nuclei and moving walls, at lower fields. The free path holds no atoms, and its barrier depends on the cell's size. It was searched with PET-MAD, on which its way between the saddles rests. The other methods have only the saddle that is highest in the main one.", "known_errors": ["The checks against measurements give mean differences, for r²SCAN+rVV10 unless another method is named. Our marks were set beforehand. A value's is in brackets, and changes between compositions or stresses have to be within 50% of their size, with 80% going the right way.", "The polarisation, against the remanent one of AlScN, AlBN, AlYN, AlGdN, GaScN and ZnMgO films: 7% off on 15 values (mark 10%); the changes are 37% off; 6 of 6 go the right way. This met our marks.", "The steepest slope of a uniform reversal's energy against its polarisation, in stress-free cells, against alloy films' coercive fields: 4.0 times as large on 9 values (mark 50%). This missed our marks. In clamped AlScN it's 6 times. Films switch by nuclei and moving walls.", "That slope's relative changes, against those of coercive fields: the changes are 39% off; 12 of 14 go the right way. This met our marks.", "Barriers have no measured values. Other dopants weren't checked, nor the effects of vacancies.", "VASP's r²SCAN+rVV10 differs by 1% on 6 barriers (of 228 meV per formula unit on average).", "In undoped crystals, on 24 barriers (of 409 meV per formula unit on average), the differences from the RPA are 3% for r²SCAN+rVV10, 4% for r²SCAN, 8% for PBEsol, 4% for LDA and 2% for HSE06.", "The free path is searched twice, the second time harder, and the lower sound one is kept. ", "Our DFT code warns that the Berry phases' mesh is coarse, but 2×2×4 k-points changed 7 polarisations by 0.2% at most.", "Another quasi-random arrangement of the dopants changed 12 uniform barriers by 4% on average, and 19 meV per formula unit at most."], "starting_state": {"r²SCAN+rVV10": {"a_A": 3.306, "c_A": 5.147, "c_over_a": 1.557, "mean_u": 0.3902, "least_and_most_buckling_of_a_column_A": [0.2, 0.75], "volume_per_cation_site_A3": 24.35, "by_element": {"Al": {"coordination": 3.9, "bond_A": 1.911, "bader_charge_e": 2.48}, "Ca": {"coordination": 4.0, "bond_A": 2.281, "bader_charge_e": 1.43}, "Zr": {"coordination": 4.0, "bond_A": 2.067, "bader_charge_e": 2.27}, "N": {"coordination": 3.5, "bond_A": 1.948, "bader_charge_e": -2.27}}}, "gap_eV": {"r²SCAN+rVV10": 1.91, "HSE06": 2.67}}, "uniform_reversal": {"by the layered hexagonal structure": {"motion": "Each buckled layer flattens, and buckles the other way.", "barrier_meV_per_formula_unit": {"r²SCAN+rVV10": 165.2, "r²SCAN": 175.7, "PBEsol": 124.5, "LDA": 118.3, "HSE06": 163.6}, "polarisation_uC_per_cm2": {"r²SCAN+rVV10": 111.0, "r²SCAN": 111.2, "PBEsol": 109.7, "LDA": 110.6}, "steepest_slope_as_a_field_there_and_back_MV_per_cm": {"r²SCAN+rVV10": [20.5, 19.8], "r²SCAN": [21.7, 20.7], "PBEsol": [16.4, 15.6], "LDA": [16.0, 15.4]}, "reversed_state's_energy_meV_per_formula_unit": {"r²SCAN+rVV10": -16.9, "r²SCAN": -15.2, "PBEsol": -15.4, "LDA": -17.6}, "r²SCAN+rVV10": {"anions'_mean_travel_against_the_cations_A": 1.116, "effective_charge_of_an_anion_over_that_travel_e": -3.03, "images": {"charge_switched_uC_per_cm2": [0.0, 6.3, 15.5, 28.7, 47.2, 72.0, 97.9, 140.4, 171.4, 192.3, 206.1, 215.3, 222.1], "energy_meV_per_formula_unit": [0.0, 8.8, 34.8, 75.3, 120.9, 155.2, 165.0, 146.7, 106.2, 58.2, 17.2, -8.1, -16.9], "largest_force_left_eV_per_A": 0.03}}, "top": {"r²SCAN+rVV10": {"a_A": 3.474, "c_A": 4.443, "c_over_a": 1.279, "mean_u": 0.4874, "least_and_most_buckling_of_a_column_A": [0.01, 0.09], "volume_per_cation_site_A3": 23.22, "by_element": {"Al": {"coordination": 4.1, "bond_A": 1.966, "bader_charge_e": 2.5}, "Ca": {"coordination": 4.8, "bond_A": 2.266, "bader_charge_e": 1.4}, "Zr": {"coordination": 4.6, "bond_A": 2.111, "bader_charge_e": 2.3}, "N": {"coordination": 4.0, "bond_A": 2.013, "bader_charge_e": -2.28}}}, "gap_eV": {"r²SCAN+rVV10": 1.02, "HSE06": 1.73}}}}, "lowest_free_path_found": {"search": "PET-MAD relaxed 10 paths, towards 1 reversed state. The one that was kept, by its r²SCAN+rVV10 top, began as the route by the layered hexagonal structure, taken by single columns. It has 21 high summits in PET-MAD, of which r²SCAN+rVV10 refined 1.", "barrier_meV_per_formula_unit": {"r²SCAN+rVV10": 32.7, "r²SCAN": 27.7, "PBEsol": 34.3, "LDA": 38.1, "HSE06": 25.3}, "PET-MAD": {"deepest_well_on_the_way_under_both_polar_states_meV_per_formula_unit": 3}, "r²SCAN+rVV10": {"barrier_eV_per_cell": 1.57, "barrier_over_the_lowest_uniform_one": 0.2, "columns_at_the_top": {"under a fifth of the way": 14, "on their way": 2, "over four fifths of the way": 8}}, "top": {"r²SCAN+rVV10": {"a_A": 3.297, "c_A": 5.287, "c_over_a": 1.603, "mean_u": 0.4751, "least_and_most_buckling_of_a_column_A": [-0.77, 0.82], "volume_per_cation_site_A3": 24.9, "by_element": {"Al": {"coordination": 3.8, "bond_A": 1.902, "bader_charge_e": 2.49}, "Ca": {"coordination": 3.9, "bond_A": 2.301, "bader_charge_e": 1.45}, "Zr": {"coordination": 4.0, "bond_A": 2.07, "bader_charge_e": 2.29}, "N": {"coordination": 3.4, "bond_A": 1.938, "bader_charge_e": -2.28}}}, "gap_eV": {"r²SCAN+rVV10": 2.3, "HSE06": 3.06}}}, "changes": {"from": "AlN, stress-free", "the barrier to uniform reversal by the layered hexagonal structure, in meV per formula unit": {"r²SCAN+rVV10": -61.0, "r²SCAN": -59.1, "PBEsol": -70.0, "LDA": -75.8, "HSE06": -60.0, "methods_agree_on_the_sign": "yes"}, "the barrier on the lowest free path found, in meV per formula unit": {"r²SCAN+rVV10": -62.3, "r²SCAN": -63.7, "PBEsol": -58.2, "LDA": -57.9, "HSE06": -66.7, "methods_agree_on_the_sign": "yes"}, "the polarisation that reverses by the layered hexagonal structure, in μC/cm²": {"r²SCAN+rVV10": -24.0, "r²SCAN": -23.5, "PBEsol": -24.1, "LDA": -25.4, "methods_agree_on_the_sign": "yes"}}, "r²SCAN+rVV10_structure_at_the_top_by_the_layered_hexagonal_structure": {"cell_A": [[10.423, 0.0, 0.0], [0.0, 12.035, 0.0], [0.0, 0.0, 8.885]], "fractional_positions": {"Al": "0.9997 0.0169 0.9742; 0.1583 0.2488 0.9800; 0.9951 0.1612 0.2349; 0.9935 0.0064 0.4758; 0.1555 0.2508 0.4709; 0.9965 0.1704 0.7152; 0.1549 0.4127 0.7180; 0.9885 0.6723 0.2353; 0.1617 0.9359 0.2254; 0.9888 0.5004 0.4825; 0.9854 0.6701 0.7134; 0.1583 0.9219 0.7262; 0.3242 0.1673 0.2317; 0.5066 0.4101 0.2364; 0.5046 0.2476 0.4783; 0.3355 0.4967 0.9723; 0.5110 0.7376 0.9555; 0.5106 0.9156 0.2286; 0.5212 0.7493 0.4963; 0.5124 0.9056 0.7279; 0.8370 0.2448 0.9612; 0.6715 0.1610 0.2438; 0.6751 0.9933 0.4781; 0.8322 0.2429 0.4885; 0.6703 0.1607 0.7113; 0.8336 0.4098 0.7192; 0.6652 0.4946 0.9585; 0.8391 0.9271 0.2266; 0.6738 0.4988 0.4948; 0.8299 0.7591 0.4849; 0.6825 0.6635 0.7278; 0.8411 0.9273 0.7237", "Ca": "0.1621 0.4123 0.2232; 0.3434 0.9965 0.9734; 0.3474 0.0011 0.4773; 0.3196 0.1603 0.7201; 0.5063 0.4144 0.7231; 0.3339 0.6805 0.7249; 0.6688 0.0046 0.9746; 0.8259 0.7653 0.9688", "Zr": "0.9968 0.4991 0.9617; 0.1589 0.7601 0.9745; 0.1550 0.7590 0.4749; 0.5037 0.2523 0.9797; 0.3450 0.6681 0.2213; 0.3297 0.4913 0.4840; 0.8258 0.4052 0.2299; 0.6742 0.6635 0.2251", "N": "0.9959 0.0063 0.2258; 0.1529 0.2297 0.2247; 0.9923 0.1673 0.4732; 0.1446 0.4179 0.4787; 0.0074 0.0103 0.7108; 0.1387 0.2611 0.7119; 0.9981 0.1745 0.9642; 0.1710 0.4151 0.9592; 0.9758 0.5172 0.2193; 0.1543 0.7489 0.2206; 0.9843 0.6612 0.4713; 0.1437 0.9222 0.4540; 0.9910 0.5028 0.7147; 0.1319 0.7636 0.7166; 0.0020 0.6640 0.9632; 0.1438 0.9258 0.9831; 0.3374 0.9979 0.2249; 0.5119 0.2486 0.2311; 0.3298 0.1988 0.4510; 0.5160 0.4147 0.4615; 0.3334 0.9516 0.7205; 0.5160 0.2333 0.7141; 0.3212 0.1865 0.9889; 0.5009 0.4255 0.9808; 0.3551 0.4984 0.2196; 0.5117 0.7541 0.2226; 0.3423 0.6727 0.4660; 0.5306 0.8994 0.4651; 0.3110 0.4929 0.7156; 0.5330 0.7473 0.7164; 0.3395 0.6617 0.9781; 0.5123 0.8851 0.9755; 0.6735 0.0012 0.2395; 0.8345 0.2349 0.2238; 0.6715 0.1650 0.4708; 0.8324 0.4111 0.4766; 0.6715 0.9999 0.7027; 0.8320 0.2486 0.7132; 0.6793 0.1848 0.9692; 0.8239 0.4068 0.9624; 0.6601 0.4899 0.2205; 0.8409 0.7640 0.2338; 0.6745 0.6584 0.4711; 0.8408 0.9194 0.4793; 0.6934 0.5069 0.7183; 0.8324 0.7537 0.7027; 0.6564 0.6470 0.9682; 0.8572 0.9380 0.9565"}}, "run_times": ["one route's r²SCAN+rVV10 relaxations and elastic bands in our DFT code, with starts and steps from PET-MAD (96 atoms): 640 s on 8 vCPUs (AMD EPYC).", "a search for paths with PET-MAD, and its r²SCAN+rVV10 saddles in our DFT code, 2 runs (96 atoms): 2,404 to 3,808 s each on 16 vCPUs (AMD EPYC).", "r²SCAN+rVV10 single points in our DFT code, with a search for lower electronic states and Bader charges (96 atoms): 250 s on 16 vCPUs (AMD EPYC).", "the phases, bands and saddle relaxed again in r²SCAN, in our DFT code, with steps from PET-MAD (96 atoms): 462 s on 8 vCPUs (Intel Xeon).", "r²SCAN single points in our DFT code, with a search for lower electronic states (96 atoms): 257 s on 16 vCPUs (AMD EPYC).", "the phases, bands and saddle relaxed again in PBEsol, in our DFT code, with steps from PET-MAD (96 atoms): 435 s on 8 vCPUs (AMD EPYC).", "PBEsol single points in our DFT code, with a search for lower electronic states (96 atoms): 253 s on 16 vCPUs (Intel Xeon).", "the phases, bands and saddle relaxed again in LDA, in our DFT code, with steps from PET-MAD (96 atoms): 420 s on 8 vCPUs (AMD EPYC).", "LDA single points in our DFT code, with a search for lower electronic states (96 atoms): 371 s on 16 vCPUs (Intel Xeon).", "HSE06 single points in our DFT code, with a search for lower electronic states (96 atoms): 63 s on one H200.", "r²SCAN+rVV10 single points in our DFT code, with a search for lower electronic states and Berry phases (96 atoms): 344 s on 16 vCPUs (AMD EPYC).", "r²SCAN single points in our DFT code, with a search for lower electronic states and Berry phases (96 atoms): 189 s on 16 vCPUs (AMD EPYC).", "PBEsol single points in our DFT code, with a search for lower electronic states and Berry phases (96 atoms): 247 s on 16 vCPUs (Intel Xeon).", "LDA single points in our DFT code, with a search for lower electronic states and Berry phases (96 atoms): 83 s on 16 vCPUs (Intel Xeon)."]}